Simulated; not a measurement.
{"material": "amorphous SiO₂/largely crystalline HfO₂ with an oxide layer of 75% Ba and 25% La", "family": "dipole layers between amorphous silica and largely crystalline hafnia", "design": {"dopant": "Ba", "codopant": "La", "share": 25}, "added_cations_1e14_per_cm2": {"Ba": 5.44, "La": 1.81}, "method": "Learned potentials made this structure. NEP89 quenched the two films, and PET-MAD relaxed them, and then, with every mass set to 25 u, melted the middle of the stack at 5000 K, held it at 3200 K for 4.5 ps, cooled it to 1400 K in 9 ps and then to 100 K, and relaxed it. r²SCAN at 500 eV (PAW, Γ point, dipole correction) then relaxed it for up to 12 steps, towards 0.12 eV/Å. Atoms tagged 0 stayed where the potentials put them, and those tagged 2 moved as one body. The undoped stacks' and crystalline oxides' values were calculated beforehand in the DFT code, with the same PAW files. A threshold shift is the vacuum step of a blank, which is the same stack with a layer of HfO₂, less this stack's.", "check_against_measurements": "This method missed its check: for six elements, differences between mean shifts were 0.32 V off, where 0.25 was allowed and predicting no change gives 0.44. That supports a large change's direction, and not its size. The other quantities are unchecked. No measured shift was compared for Ba.", "limits": "There is no silicon channel, gate metal or fixed charge, and the layer was put at the interface by hand. The potentials have no explicit long-range electrostatics. PET-MAD's energies favour large dipoles more than r²SCAN's do, so it probably exaggerates differences between layers. The slab's free faces can set its gap. The melt's height is fixed by an assumed volume for each oxide, which the added thickness mostly repeats.", "note": "This is one small glass. Its step scatters from glass to glass by 0.6 to 1.2 V, depending on the layer, so only the mean of many is a prediction. A state's shares are as the DFT code divides it among the atoms, and another division would give other shares.", "zero_of_the_shifts": "The blank only adds HfO₂ to HfO₂, which should shift nothing, yet its vacuum step lies 0.26 ± 0.05 V from that of the stack with no layer, for an unknown cause. So the zero of these shifts is unsure by about that much, and those from the blank were mostly more negative than the measured ones.", "threshold_shift_of_all_cells_V": {"mean": -1.266, "standard_error": 0.076, "cells": 128, "mean_from_the_stack_with_no_layer": -1.001}, "r2SCAN": {"vacuum_step_hafnia_less_silica_eV": -1.281, "slab_gap_eV": 3.745, "highest_filled_state_shares": {"O": 0.92, "Si": 0.05, "Hf": 0.0, "Ba": 0.03, "La": 0.0}, "lowest_empty_state_shares": {"O": 0.5, "Si": 0.01, "Hf": 0.4, "Ba": 0.05, "La": 0.04}, "threshold_shift_V": -0.327, "largest_force_left_eV_per_angstrom": 0.064, "dopants": {"Ba": {"effective_coordination_number": 5.79, "oxygen_bond_angstrom": 2.704, "share_of_its_oxygens_on_Si": 0.35, "share_of_its_oxygens_on_Hf": 0.81}, "La": {"effective_coordination_number": 4.87, "oxygen_bond_angstrom": 2.401, "share_of_its_oxygens_on_Si": 0.25, "share_of_its_oxygens_on_Hf": 0.75}}, "Si_O_Si_bridges": 42, "oxygens_on_one_Si": 12, "O_O_bonds": 0}, "structure_from_the_learned_potentials": {"cell_angstrom": [10.5, 10.5, 30.0], "elements": "O O O Si O Si O Si O O O Si Si O Si O Si O O Si O O O Si Si O O O Si Si O Si O Si O Si O Si O Si O O Si O Si O O O O Si O O O O O O O O O O Si O Si O Si O O O O O Si O Hf Hf O Hf O O O O O O Hf O Hf Hf O Hf O Hf O O O O O Hf Hf Hf O O Hf O Hf O O O O Hf Hf O O O Hf O O O Hf O O Hf O O O Hf O O O O O O Hf O Hf O O O Hf O O Hf O O Hf O O O O O Ba O La O O La O Ba Ba Ba O Ba Ba", "tags": "11101001101000111110100100000011100101010110010010110101001111001000111022211212212212111122111211121212112121212212112221222121211121221212122111111111111111111", "positions_angstrom": [[2.612, 5.886, 10.272], [10.332, 2.726, 11.481], [4.667, 0.256, 10.082], [3.048, 6.274, 8.728], [4.139, 3.764, 12.295], [3.704, 4.766, 6.263], [3.866, 1.414, 7.774], [5.346, 9.674, 11.07], [1.674, 10.061, 13.036], [5.513, 8.206, 5.648], [3.236, 1.382, 12.278], [8.765, 9.824, 6.581], [5.03, 0.634, 8.59], [2.208, 0.648, 5.825], [2.693, 10.396, 11.825], [6.27, 2.349, 11.462], [5.646, 7.238, 9.288], [8.318, 1.235, 12.943], [6.611, 10.333, 11.84], [8.962, 6.721, 6.772], [1.645, 3.371, 13.146], [8.94, 5.704, 8.052], [10.147, 10.12, 5.737], [1.872, 6.301, 11.674], [7.987, 1.631, 8.568], [7.657, 6.452, 5.802], [0.04, 3.918, 9.209], [5.44, 9.821, 7.699], [5.764, 9.775, 6.092], [8.961, 4.293, 8.849], [4.034, 9.385, 12.029], [4.81, 8.944, 16.205], [0.509, 1.405, 9.199], [3.611, 1.467, 6.173], [2.461, 5.691, 5.66], [2.794, 2.906, 12.016], [8.666, 0.412, 7.771], [7.292, 5.559, 11.146], [1.766, 6.825, 7.907], [0.751, 10.281, 9.369], [6.324, 6.992, 7.846], [8.119, 4.471, 10.228], [0.128, 3.93, 12.521], [6.371, 1.542, 8.641], [6.106, 6.777, 6.24], [8.113, 6.708, 11.79], [8.414, 3.063, 7.919], [5.112, 5.533, 5.837], [2.092, 10.306, 10.353], [1.471, 6.856, 6.298], [6.041, 8.494, 10.234], [10.067, 9.517, 10.031], [4.819, 0.511, 5.497], [9.544, 4.051, 13.689], [8.879, 8.308, 7.177], [2.193, 3.049, 10.531], [3.632, 4.993, 7.884], [3.628, 3.132, 5.851], [1.418, 7.833, 11.764], [8.304, 1.397, 10.18], [7.488, 1.253, 11.577], [4.566, 7.831, 17.417], [1.202, 9.896, 6.243], [1.726, 8.403, 5.764], [5.697, 3.381, 12.529], [1.096, 9.805, 7.848], [4.09, 7.516, 8.927], [7.354, 10.024, 5.764], [5.958, 2.883, 14.047], [5.982, 5.953, 10.23], [0.657, 2.722, 10.057], [10.402, 6.494, 6.03], [4.225, 9.383, 24.069], [9.482, 9.378, 24.082], [5.372, 0.63, 24.503], [7.452, 4.415, 14.752], [1.632, 0.618, 20.87], [0.445, 2.378, 22.685], [0.625, 7.906, 14.719], [5.697, 5.882, 22.684], [5.368, 4.133, 24.499], [4.585, 10.443, 16.901], [4.221, 5.88, 24.069], [8.228, 2.379, 22.498], [5.7, 0.938, 18.794], [1.563, 0.63, 22.967], [7.236, 3.982, 20.852], [4.484, 5.885, 17.099], [5.348, 2.568, 17.611], [1.234, 4.082, 18.527], [0.448, 9.38, 22.686], [8.223, 5.882, 22.498], [3.911, 0.275, 19.405], [7.588, 2.37, 18.695], [6.92, 7.698, 20.839], [1.558, 7.629, 22.963], [6.085, 3.907, 19.174], [2.986, 2.096, 20.39], [9.84, 3.433, 19.504], [2.932, 0.635, 24.442], [2.611, 0.365, 17.659], [0.125, 7.625, 24.497], [0.574, 9.449, 20.158], [5.367, 7.631, 24.5], [1.939, 3.868, 20.467], [4.841, 5.458, 18.943], [8.186, 0.631, 24.46], [2.219, 8.208, 13.734], [4.222, 2.38, 24.071], [8.63, 5.403, 15.969], [2.97, 5.877, 22.48], [2.192, 0.982, 15.904], [1.559, 4.128, 22.964], [2.976, 9.391, 22.482], [4.909, 2.554, 20.125], [5.703, 9.383, 22.69], [8.586, 2.168, 20.44], [2.276, 2.202, 18.444], [2.928, 4.132, 24.438], [9.48, 2.376, 24.081], [0.443, 5.877, 22.681], [9.382, 8.313, 19.606], [8.182, 7.631, 24.455], [6.813, 4.131, 22.98], [0.124, 4.127, 24.499], [9.443, 0.344, 20.326], [2.975, 2.378, 22.481], [6.294, 8.946, 15.602], [2.928, 7.632, 24.432], [6.865, 0.733, 20.775], [7.816, 9.414, 20.288], [8.816, 10.346, 15.564], [9.477, 5.876, 24.08], [2.658, 6.236, 13.132], [8.182, 4.13, 24.454], [8.232, 9.388, 22.499], [8.872, 3.872, 17.482], [0.129, 0.628, 24.502], [7.609, 5.143, 18.481], [6.817, 0.632, 22.984], [2.705, 4.977, 17.107], [5.702, 2.381, 22.691], [6.812, 7.632, 22.981], [1.498, 7.842, 20.834], [0.54, 5.328, 11.832], [6.907, 9.807, 18.556], [1.274, 9.599, 18.33], [6.667, 4.715, 12.502], [3.774, 2.874, 15.572], [5.736, 5.135, 15.747], [8.956, 5.966, 20.201], [0.21, 3.301, 16.896], [10.411, 5.563, 18.246], [7.007, 0.666, 14.951], [3.65, 8.569, 15.134], [9.436, 8.716, 12.16], [4.124, 7.809, 20.366], [0.073, 1.335, 14.649], [7.935, 2.899, 15.893], [8.649, 8.227, 16.8], [0.694, 5.51, 15.323]]}, "structure_after_r2SCAN": {"cell_angstrom": [10.5, 10.5, 30.0], "elements": "O O O Si O Si O Si O O O Si Si O Si O Si O O Si O O O Si Si O O O Si Si O Si O Si O Si O Si O Si O O Si O Si O O O O Si O O O O O O O O O O Si O Si O Si O O O O O Si O Hf Hf O Hf O O O O O O Hf O Hf Hf O Hf O Hf O O O O O Hf Hf Hf O O Hf O Hf O O O O Hf Hf O O O Hf O O O Hf O O Hf O O O Hf O O O O O O Hf O Hf O O O Hf O O Hf O O Hf O O O O O Ba O La O O La O Ba Ba Ba O Ba Ba", "tags": "11101001101000111110100100000011100101010110010010110101001111001000111022211212212212111122111211121212112121212212112221222121211121221212122111111111111111111", "positions_angstrom": [[2.651, 5.832, 10.247], [10.456, 2.635, 11.417], [4.695, 0.248, 10.087], [3.048, 6.274, 8.728], [4.244, 3.684, 12.284], [3.704, 4.766, 6.263], [3.866, 1.414, 7.774], [5.398, 9.656, 11.05], [1.746, 9.966, 12.996], [5.513, 8.206, 5.648], [3.269, 1.33, 12.238], [8.765, 9.824, 6.581], [5.03, 0.634, 8.59], [2.208, 0.648, 5.825], [2.74, 10.339, 11.783], [6.345, 2.315, 11.379], [5.65, 7.224, 9.288], [8.439, 1.203, 12.856], [6.661, 10.319, 11.825], [8.962, 6.721, 6.772], [1.743, 3.34, 13.073], [8.94, 5.704, 8.052], [10.147, 10.12, 5.737], [1.923, 6.256, 11.637], [7.987, 1.631, 8.568], [7.657, 6.452, 5.802], [0.04, 3.918, 9.209], [5.44, 9.821, 7.699], [5.764, 9.775, 6.092], [8.961, 4.293, 8.849], [4.087, 9.338, 12.0], [5.17, 8.626, 15.962], [0.605, 1.414, 9.111], [3.611, 1.467, 6.173], [2.461, 5.691, 5.66], [2.89, 2.864, 11.946], [8.666, 0.412, 7.771], [7.319, 5.558, 11.146], [1.766, 6.825, 7.907], [0.776, 10.294, 9.359], [6.324, 6.992, 7.846], [8.137, 4.467, 10.229], [0.235, 3.856, 12.428], [6.371, 1.542, 8.641], [6.106, 6.777, 6.24], [8.146, 6.71, 11.778], [8.414, 3.063, 7.919], [5.112, 5.533, 5.837], [2.134, 10.276, 10.315], [1.471, 6.856, 6.298], [6.084, 8.494, 10.193], [10.084, 9.576, 10.054], [4.819, 0.511, 5.497], [9.635, 3.952, 13.563], [8.879, 8.308, 7.177], [2.289, 3.038, 10.461], [3.632, 4.993, 7.884], [3.628, 3.132, 5.851], [1.479, 7.784, 11.734], [8.37, 1.39, 10.143], [7.56, 1.223, 11.53], [4.953, 7.582, 17.236], [1.202, 9.896, 6.243], [1.726, 8.403, 5.764], [5.81, 3.316, 12.492], [1.096, 9.805, 7.848], [4.09, 7.516, 8.927], [7.354, 10.024, 5.764], [6.132, 2.722, 13.958], [5.995, 5.952, 10.244], [0.744, 2.717, 9.98], [10.402, 6.494, 6.03], [4.717, 8.966, 23.791], [9.974, 8.961, 23.803], [5.864, 0.213, 24.225], [7.761, 4.177, 14.617], [2.108, 0.197, 20.593], [0.938, 1.961, 22.407], [0.814, 7.752, 14.734], [6.19, 5.465, 22.406], [5.86, 3.716, 24.22], [5.026, 10.162, 16.605], [4.713, 5.462, 23.791], [8.72, 1.961, 22.22], [6.151, 0.588, 18.54], [2.055, 0.213, 22.689], [7.678, 3.562, 20.588], [4.805, 5.627, 16.939], [5.768, 2.214, 17.36], [1.638, 3.685, 18.313], [0.941, 8.963, 22.408], [8.715, 5.465, 22.22], [4.363, -0.104, 19.13], [8.008, 2.002, 18.431], [7.413, 7.31, 20.556], [2.05, 7.212, 22.685], [6.491, 3.555, 18.915], [3.436, 1.692, 20.117], [10.28, 3.037, 19.252], [3.424, 0.218, 24.164], [3.034, -0.034, 17.384], [0.617, 7.207, 24.218], [1.031, 9.042, 19.886], [5.86, 7.213, 24.222], [2.375, 3.45, 20.233], [5.253, 5.126, 18.737], [8.678, 0.213, 24.182], [2.353, 8.129, 13.695], [4.715, 1.962, 23.793], [8.961, 5.131, 15.842], [3.463, 5.46, 22.202], [2.513, 0.582, 15.666], [2.051, 3.711, 22.686], [3.469, 8.974, 22.204], [5.355, 2.168, 19.874], [6.195, 8.966, 22.412], [9.018, 1.785, 20.167], [2.717, 1.825, 18.161], [3.42, 3.714, 24.16], [9.972, 1.959, 23.803], [0.935, 5.46, 22.403], [9.84, 7.938, 19.305], [8.675, 7.214, 24.177], [7.305, 3.714, 22.702], [0.617, 3.71, 24.221], [9.896, -0.038, 20.053], [3.468, 1.961, 22.202], [6.606, 8.586, 15.269], [3.421, 7.215, 24.154], [7.321, 0.334, 20.506], [8.287, 9.035, 19.993], [9.07, 10.069, 15.228], [9.969, 5.459, 23.802], [2.749, 6.168, 13.063], [8.674, 3.712, 24.176], [8.724, 8.971, 22.221], [9.274, 3.542, 17.258], [0.621, 0.21, 24.224], [8.014, 4.782, 18.279], [7.31, 0.214, 22.706], [3.053, 4.655, 16.936], [6.194, 1.963, 22.413], [7.305, 7.214, 22.703], [1.967, 7.442, 20.552], [0.598, 5.28, 11.784], [7.36, 9.447, 18.269], [1.734, 9.184, 18.07], [6.752, 4.662, 12.482], [4.0, 2.58, 15.466], [6.061, 4.898, 15.658], [9.391, 5.625, 19.936], [0.612, 2.951, 16.635], [10.828, 5.18, 18.011], [7.215, 0.437, 14.83], [3.892, 8.298, 15.017], [9.521, 8.686, 12.182], [4.607, 7.546, 20.106], [0.304, 1.19, 14.541], [8.288, 2.62, 15.691], [9.015, 7.939, 16.471], [1.032, 5.308, 15.226]]}, "run_times": ["melt and quench of 2 cells with the learned potential PET-MAD, 64 runs (161 atoms): 2,527 to 5,559 s each on 4 vCPUs (AMD EPYC, Intel Xeon).", "r²SCAN relaxation, 128 runs (161 atoms): 138 to 1,475 s each on 16 vCPUs (AMD EPYC, Intel Xeon).", "HSE06 single point, 4 runs (161 atoms): 414 to 770 s each on 16 vCPUs (AMD EPYC, Intel Xeon)."]}